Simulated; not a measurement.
{"formula": "Cs2PtH4", "space_group": "P4_2/mnm", "property": "refractive index and optical absorption", "method": {"name": "r²SCAN by independent particles, moved to HSE06's gap, without excitons, local fields, phonons or spin–orbit coupling", "program": "dft", "known_error": "In our tests on 54 crystals with direct gaps over 1.2 eV, it missed the refractive index measured below the gap by 3% on average, while Abbe numbers were about a quarter too high, and absorption near the edge was often only half the measured."}, "notes": ["If p, d or f levels of Pt form a band edge, spin–orbit coupling mixes them, which can brighten a weak or forbidden transition, though not one that parity forbids, and can shrink the spread between polarisations.", "The onsets share the error of HSE06's gap. In our tests on nine compounds of Pd, Pt or Ir without moments, none an oxide, fluoride or chloride, HSE06 missed the measured gap by 0.3 eV on average, either way.", "Coordinates of k are in the reciprocal axes of the conventional cell.", "The remaining notes are on the crystal's structure and ground state.", "The gap in r²SCAN is typically 20 to 30% too narrow, by our tests.", "With spin–orbit coupling a gap in r²SCAN is usually too narrow, so it needn't be nearer the real one than the gap without."], "caution": "Some of these results are doubtful; see the notes after them.", "structure": {"cell": {"a": 6.195, "c": 8.779}, "sites": [["Cs", "4d", 0, 0.5, 0.25], ["Pt", "2a", 0, 0, 0], ["H", "4e", 0, 0, 0.1878], ["H", "4f", 0.1883, 0.1883, 0]], "relaxed_in": "r²SCAN", "starting_structure": "a calculated one from the Materials Project"}, "values": {"refractive_index_at_long_wavelengths": 1.76, "electronic_permittivity": 3.1, "refractive_index_at_589_nm": 1.81, "birefringence_at_long_wavelengths": 0.01, "birefringence_at_589_nm": 0.003, "abbe_number": 20, "onset_of_direct_absorption_at_1_per_μm_eV": 4.44, "onset_above_band_gap_eV": 0.05, "onset_of_direct_absorption_at_10_per_μm_eV": 4.52, "direct_absorption_at_589_nm_per_μm": 0, "efficiency_of_an_ideal_solar_cell_0.5_μm_thick_by_direct_absorption_percent": 0.0}, "ground_state": {"method": "r²SCAN", "program": "dft", "energy_above_hull_meV_per_atom": 0, "magnetic_order": "none"}, "notes_on_the_results": {"notes": ["Every transition is moved up by 0.78 eV, which makes the least direct gap 4.43 eV, as in HSE06. The band gap in HSE06 is 4.39 eV, and without phonons nothing is absorbed between the two.", "The transition across r²SCAN's least direct gap, at a point near k = (0.27, 0.27, 0), is weak: its Kane energy 2|p|²/m is 0.13 eV, as a mean over polarisations (0.19 across c and 0.00 along c). The first transition at that point whose mean Kane energy is 1 eV or more lies 0.88 eV higher. But absorption is strong just above that gap, so the transition across the least direct gap doesn't describe the edge.", "Some polarisation reaches 1 per μm at 4.43 eV, and at 4.70 eV all of them do, a spread of 0.26 eV. By axis, it is first reached at 4.43 eV across c and 4.70 eV along c.", "Up to 11 eV, the mean ε₂, smoothed, has peaks of 3.7 at 5.4 eV, 2.3 at 6.5 eV, 1.9 at 7.4 eV and 2.4 at 9.6 eV.", "Spin–orbit coupling, which is left out, narrows the least direct gap by 0.30 eV, and may move the onsets by as much."]}, "run_times": {"this_property": ["HSE06 single point with band energies (14 atoms, 3×3×3 k-mesh, bands at 7 k-points): 21 s on 16 vCPUs (AMD EPYC).", "r²SCAN single point with independent-particle optics, 2 runs (14 atoms, 64 k-points): 15 s (1 k-point for the optics, 42 empty bands) and 4.0 min (73 empty bands) on 4 vCPUs (AMD EPYC).", "Together these used 23 vCPU-minutes."]}}